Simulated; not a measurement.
{"formula": "SrAu3Sn", "space_group": "I4mm", "property": "plasma frequency and Fermi velocity", "method": {"name": "r²SCAN", "program": "The DFT code and BoltzTraP2 26.3.1", "known_error": "In our tests on 28 metals, its plasma frequencies missed the measured ones by 13% in the median and were mostly too high, most of all in the magnets Fe and FeSn, at 1.7 and 2.6 times the measured."}, "notes": ["BoltzTraP2 interpolated the bands from 180 irreducible k-points. The sums over the Fermi surface are at 300 K, without spin–orbit coupling. The plasma frequency is Drude's, unscreened. All electrons are taken to have one mean free path λ, which isn't calculated. Correlations that make electrons heavier are left out."], "values": {"plasma_frequency_eV": 4.12, "rms_fermi_velocity_1e5_m_per_s": 6.02, "resistivity_times_mean_free_path_1e-16_ohm_m2": 19.2, "lowest_plasma_frequency_eV": 3.64, "highest_plasma_frequency_eV": 4.34, "resistivity_times_mean_free_path_along_best_axis_1e-16_ohm_m2": 17.8, "resistivity_times_mean_free_path_along_worst_axis_1e-16_ohm_m2": 22.6}, "structure": {"cell": {"a": 5, "c": 9.781}, "sites": [["Sr", "2a", 0, 0, 0], ["Au", "2a", 0, 0, 0.3662], ["Au", "4b", 0, 0.5, 0.243], ["Sn", "2a", 0, 0, 0.6361]], "relaxed_in": "r²SCAN", "starting_structure": "a calculated one from the Alexandria database"}, "ground_state": {"method": "r²SCAN", "program": "dft", "energy_above_hull_meV_per_atom": 36, "magnetic_order": "none"}, "notes_on_the_results": {"notes": ["The plasma frequency is 4.34 eV in the ab plane and 3.64 along c, with a root mean square of 4.12. On their own k-mesh, these sums have 0.44 states per eV and atom at the Fermi level.", "The resistivity times λ is 17.8 × 10⁻¹⁶ Ω m² in the ab plane and 22.6 along c, with a harmonic mean of 19.2."]}, "run_times": {"this_property": ["r²SCAN single point with band energies, 3 runs (5 atoms, 400 k-points): from 22 s (bands at 180 k-points) to 32 s (bands at 320 k-points) on 4 vCPUs, summing to 78 s.", "BoltzTraP2, band interpolation and Boltzmann transport, 2 runs (5 atoms): 7 s (3 bands, 66 irreducible k-points) and 10 s (4 bands, 180 irreducible k-points) on 4 vCPUs (AMD EPYC).", "Together these used 6.3 vCPU-minutes."]}}